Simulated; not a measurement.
{"formula": "Sr5LaSe6", "space_group": "C2/m", "property": "orbital make-up of the electronic states", "method": {"name": "r²SCAN+rVV10, with Löwdin's projections of the states", "program": "our DFT code", "known_error": "In our tests on 61 crystals, our DFT code and VASP agreed within 0.05 eV on a centre and 1 point on a share nine times in ten, but another choice of orbitals often changes a share by 10 to 60% of itself, and typically moves a centre by 0.1 eV, or by 0.3 for an early metal's d and 0.7 for a metal's p."}, "notes": ["Our DFT code projects the states on free atoms' orbitals, made orthogonal by Löwdin's method, and our own script averages over energy, so counts and shares are approximate.", "A shell's centre is the mean energy of the middle 80% of its filled states, over all its element's atoms, and its marks are the means around their 10% and 90% points. Its count includes its share of the bonds, so a formally empty shell has one too.", "Energies are from the Fermi level, and states are counted down to −12 eV, or −17 for La 5d and Se 4p. A shell may have gaps between its marks, so its centre is a mean and needn't be a level. Weight in a distant band can pull a mark far out, and the centre too.", "Densities of states are of both spins, and are converged to about 5%, except beside narrow peaks and in dips. Those at the Fermi level are averaged over about 0.1 eV, so beside a steep edge they take in its tail.", "The rest of the states lies in shells that aren't named, such as most elements' outer s, or in no orbital, as between the atoms. Most metals' empty p shells aren't projected on, so their neighbours' counts and shares take in part of that weight.", "The empty d shell of Sr is projected on for the shares, and not for the counts.", "The d shells of Sr and La are wide enough to take in part of the neighbours' states, so their weight in the filled states and at the Fermi level can be too high.", "The f shell of La is empty in the free atom, so its count is mixed in from other states, and its weight in the filled states and at the Fermi level depends much on the projection.", "These states are calculated without spin–orbit coupling, which would split Se 4p."], "structure": {"cell": {"a": 7.595, "b": 13.148, "c": 7.592, "beta": 109.48}, "sites": [["Sr", "2a", 0, 0, 0], ["Sr", "4g", 0, 0.332, 0], ["Sr", "4h", 0, 0.1664, 0.5], ["La", "2d", 0, 0.5, 0.5], ["Se", "4i", 0.2543, 0, 0.7476], ["Se", "8j", 0.2466, 0.3357, 0.747]], "relaxed_in": "r²SCAN+rVV10", "starting_structure": "a calculated one from the Alexandria database"}, "values": {"filled_shells": {"La 5d": {"electrons_per_atom": 2.0, "centre_eV": null, "lower_mark_eV": null, "upper_mark_eV": -0.2}, "La 4f": {"electrons_per_atom": 0.2, "centre_eV": -3.56, "lower_mark_eV": -4.4, "upper_mark_eV": -1.2}, "Se 4p": {"electrons_per_atom": 5.2, "centre_eV": -4.15, "lower_mark_eV": -5.0, "upper_mark_eV": -3.5}}, "states_at_the_fermi_level_per_eV_per_atom": 0.23, "mean_states_per_eV_per_atom_in_ranges_from_the_fermi_level": {"−1.5 to 0 eV": 0.056, "−0.3 to 0 eV": 0.18, "0 to 0.3 eV": 0.3, "0 to 1.5 eV": 1.07}, "shares_at_the_fermi_level_percent": {"Sr 4d": 57, "La 5d": 30, "Se 4p": 6, "La 4f": 4, "the rest": 3}, "states_at_the_fermi_level_per_eV_per_atom_of_its_element": {"Sr 4d": 0.31, "La 5d": 0.82, "La 4f": 0.11, "Se 4p": 0.026}}, "ground_state": {"method": "r²SCAN+rVV10", "program": "our DFT code", "energy_above_hull_meV_per_atom": 30, "magnetic_order": "none"}, "notes_on_the_results": {"notes": ["Part of La 5d lies far down, among the s bands, which pull its lower mark down to −11.2 eV, and can pull its centre too, which comes out at −4.28 eV, so neither is given as a value.", "Within 1.5 eV of the Fermi level the density of states, per eV and atom and averaged over about 0.1 eV, is highest (4.38) at +1.05 eV. It stays above half of that from +0.88 to +1.13 eV. Unaveraged, it is under 0.002, as in a gap or a very light band, from about −3.00 to −0.65 eV.", "The remaining notes are on the crystal's structure and ground state.", "The ground state's Fermi level lies about 0.6 eV above a gap of about 2.3 eV, with 1 electron between them for every 12 atoms."]}, "run_times": {"this_property": ["Our DFT code, r²SCAN+rVV10 single point with density of states, 2 runs (12 atoms, 180 k-points, 1,089-point k-mesh for the density of states): 63 to 79 s each on 16 vCPUs (AMD EPYC).", "Of these, the runs added for the analysis of the shells (methods run: r²SCAN+rVV10) used 17 vCPU-minutes.", "Of these, the runs added for the analysis of the Fermi level (methods run: r²SCAN+rVV10) used 21 vCPU-minutes.", "A calculation may also rest on runs that weren't added for it."]}}